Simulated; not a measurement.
{"formula": "CuGaTeSe", "space_group": "R3m", "property": "Seebeck coefficient against doping and temperature", "of": {"carriers": "holes"}, "method": {"name": "Boltzmann equation at a constant relaxation time, on HSE06's bands with spin–orbit coupling, as our own script fitted them to its levels and r²SCAN's", "program": "The DFT code and BoltzTraP2 26.3.1", "known_error": "In our tests on five undoped semimetals at 300 K, it had the wrong sign in two, and missed the measured coefficients by 8 to 79 μV/K, while it gave another, Fe₂VAl, a false gap of about 1 eV. In later tests with the DFT code on ScAs and WSi₂, whose bands overlap by over 1 eV, it had the right signs, and missed their small coefficients by up to 7 μV/K. Our only test on a doped crystal whose bands overlap by over 0.1 eV in r²SCAN was Cu₃SbSe₄, which is really a semiconductor, and there it missed measured coefficients by up to 370 μV/K."}, "notes": ["BoltzTraP2 interpolated the bands from 687 k-points that symmetry leaves distinct, and misses further points near the edges by about 5 meV.", "Each mass is that of one parabolic band with as many holes and the same conductivity or Seebeck coefficient. Those are of the holes alone, and count the undoped crystal's own among them.", "The values without an axis are for grains of all orientations side by side.", "While one sign of carrier conducts, the coefficient depends on how the relaxation time changes with energy, and not on its length. The second set of values has scattering in proportion to the density of states, which in doped crystals missed measurements by more, nearly always falling short, and sometimes had the wrong sign. Among undoped semimetals it had the measured sign in CoSi, NbP, NbAs, TaAs and ScAs, but on r²SCAN's bands not in Fe₂VAl.", "Doping only moves the Fermi level in the static crystal's bands, which is crude at 10²¹ per cm³. Phonon drag and polarons are left out, and whether the crystal can be so doped or so heated isn't calculated.", "The remaining notes are on the crystal's structure and ground state.", "r²SCAN+rVV10 puts Cu's and Ag's filled d levels too high, so such a compound's gap is typically 0.6 to 1.1 eV too narrow, and can close."], "caution": "Some of these results are doubtful; see the notes after them.", "values": {"net_doping_per_cm3": [1e+18, 1e+19, 1e+20, 1e+21], "seebeck_coefficient_microvolt_per_K": {"300 K": [-37, -35, -12, 34], "600 K": [-54, -53, -33, 57], "900 K": [-54, -52, -39, 59]}, "seebeck_coefficient_with_scattering_by_density_of_states_microvolt_per_K": {"300 K": [-27, -25, -7, 43], "600 K": [-23, -22, -10, 54], "900 K": [-20, -19, -9, 51]}, "seebeck_coefficient_by_axis_microvolt_per_K": {"a": {"300 K": [-34, -31, -9, 37], "600 K": [-47, -45, -25, 62], "900 K": [-42, -40, -27, 65]}, "c": {"300 K": [-60, -58, -33, 10], "600 K": [-95, -94, -77, 18], "900 K": [-116, -116, -107, 0]}}, "conductivity_over_relaxation_time_1e18_per_ohm_m_s": {"300 K": [20, 20, 19, 45], "600 K": [29, 29, 28, 46], "900 K": [39, 39, 38, 48]}, "conductivity_over_relaxation_time_by_axis_1e18_per_ohm_m_s": {"a": {"300 K": [26, 25, 24, 61], "600 K": [37, 37, 35, 62], "900 K": [49, 49, 48, 66]}, "c": {"300 K": [9.0, 8.9, 7.9, 15], "600 K": [14, 13, 12, 13], "900 K": [19, 19, 17, 14]}}, "undoped_seebeck_coefficient_microvolt_per_K": {"300 K": -38, "600 K": -55, "900 K": -54}, "undoped_seebeck_coefficient_with_scattering_by_density_of_states_microvolt_per_K": {"300 K": -27, "600 K": -23, "900 K": -20}, "undoped_seebeck_coefficient_by_axis_microvolt_per_K": {"a": {"300 K": -34, "600 K": -47, "900 K": -42}, "c": {"300 K": -60, "600 K": -95, "900 K": -117}}, "undoped_conductivity_over_relaxation_time_1e18_per_ohm_m_s": {"300 K": 20, "600 K": 29, "900 K": 39}, "undoped_conductivity_over_relaxation_time_by_axis_1e18_per_ohm_m_s": {"a": {"300 K": 26, "600 K": 37, "900 K": 49}, "c": {"300 K": 9.0, "600 K": 14, "900 K": 19}}, "undoped_carriers_of_each_sign_per_cm3": {"300 K": 1.1e+20, "600 K": 1.9e+20, "900 K": 3e+20}, "fermi_level_below_the_valence_band_top_eV": {"300 K": [0.08, 0.09, 0.11, 0.28], "600 K": [0.09, 0.09, 0.11, 0.28], "900 K": [0.09, 0.1, 0.11, 0.28]}, "conductivity_mass_in_electron_masses": {"300 K": [0.44, 0.44, 0.45, 0.62], "600 K": [0.51, 0.51, 0.52, 0.63], "900 K": [0.57, 0.57, 0.58, 0.65]}, "seebeck_mass_in_electron_masses": {"300 K": [1.2, 1.2, 1.2, 1.1], "600 K": [1.2, 1.2, 1.2, 1.1], "900 K": [1.2, 1.2, 1.2, 1.1]}, "highest_power_factor_over_relaxation_time_1e10_W_per_m_K2_s": {"300 K": 7.5, "600 K": 15, "900 K": 17}, "doping_at_that_power_factor_per_cm3": {"300 K": 7e+20, "600 K": 1e+21, "900 K": 1e+21}, "seebeck_coefficient_at_that_power_factor_microvolt_per_K": {"300 K": 48, "600 K": 57, "900 K": 59}, "overlap_of_these_bands_eV": 0.14}, "structure": {"cell": {"a": 4.142, "c": 19.893}, "sites": [["Cu", "3a", 0, 0, 0], ["Ga", "3a", 0, 0, 0.4973], ["Te", "3a", 0, 0, 0.3687], ["Se", "3a", 0, 0, 0.8782]], "relaxed_in": "r²SCAN+rVV10", "starting_structure": "a calculated one from the Alexandria database"}, "ground_state": {"method": "r²SCAN+rVV10", "program": "dft", "energy_above_hull_meV_per_atom": 114, "magnetic_order": "none"}, "notes_on_the_results": {"notes": ["The bands are r²SCAN's, corrected by a fit to HSE06's own levels at 95 k-points. Near the edges the fit misses a point that is left out of it by about 18 meV, on average.", "The bands have an overlap of 0.14 eV, against an overlap of 0.30 eV in r²SCAN with spin–orbit coupling. A narrow gap or an overlap can change much with the method, and these results with it.", "Within 0.3 eV of their top, the valence bands have maxima at Γ (one valley), at a point near k = (0, 0.08, 1) (6 valleys, in one spin–orbit branch, 0.07 eV lower), at a point near k = (0, 0, 1.17) (2 valleys, in one spin–orbit branch, 0.13 eV lower) and at a point near k = (0, 0.1, 0.93) (6 valleys, in one spin–orbit branch, 0.18 eV lower). Here k is in the reciprocal axes of the conventional cell. Near the valence band's top the fit misses one of HSE06's own levels by 104 meV, so a valley there may be only the fit's, and the holes' masses and coefficients may be well off. Near the conduction band's bottom the fit misses one of HSE06's own levels by 43 meV. Valleys with a barrier of under 15 meV between them count as one. Where the coupling parts the spins, a valley that is named for a point may lie beside it.", "If the real crystal has a gap, even HSE06 may leave it too narrow or closed, since the structure was relaxed without one, which can move the bonds that set it.", "The undoped crystal's own electrons and holes change the coefficient by 10 μV/K or more up to 10²⁰ per cm³ at 300 K, up to 10²⁰ at 600 K and up to 10²¹ at 900 K, and the second set's often at heavier doping and lower temperature too. Those values, of which some even have their sign reversed, hang on the overlap, and on giving electrons and holes the same relaxation time.", "The undoped values hang on the overlap, and the coefficient above all on the assumption that electrons and holes have the same relaxation time.", "The highest power factor is sought among the dopings of 10¹⁷ to 10²¹ per cm³ that give the coefficient the carriers' own sign, and leave the Fermi level within 0.5 eV of the overlap. At 600 and 900 K it is still rising at one of those limits. At 300, 600 and 900 K its coefficient is under 100 μV/K in size, so the carriers' own conduction of heat would leave a poor thermoelectric.", "The remaining notes are on the crystal's structure and ground state.", "Another structure of this formula, one from the Materials Project in space group I2_12_12_1, lies 91 meV per atom below the crystal.", "Spin–orbit coupling takes the ground state's density of states at the Fermi level from 0.24 to 0.18 per eV per atom."]}, "run_times": {"this_property": ["r²SCAN single point, 2 runs (4 atoms): 7 s (108 k-points) and 63 s (2,048 k-points) on 4 vCPUs (Intel Xeon).", "r²SCAN single point with band energies, 3 runs (4 atoms, 500 k-points): from 17 s (bands at 30 k-points) to 35 s (bands at 213 k-points) on 4 vCPUs (Intel Xeon), summing to 72 s.", "r²SCAN single point with band energies (4 atoms, 500 k-points, bands at 836 k-points): 33 s on 16 vCPUs (Intel Xeon).", "r²SCAN+SOC single point with band energies, 8 runs (4 atoms, 500 k-points): from 12 s (bands at 48 k-points) to 39 s (bands at 190 k-points) on 16 vCPUs (Intel Xeon), summing to 3.2 min.", "r²SCAN+SOC single point with band energies, 2 runs (4 atoms, 500 k-points): 30 s (bands at 4 k-points) and 48 s (bands at 10 k-points) on 4 vCPUs (Intel Xeon).", "Gaussian-process model of a hybrid's correction to the bands, 5 runs: 2 to 3 s each on 4 vCPUs (AMD EPYC), summing to 14 s.", "HSE06+SOC single point with band energies, 4 runs (4 atoms, 64 k-points, light settings): from 72 s (bands at 20 k-points) to 7.1 min (bands at 25 k-points) on 16 vCPUs (Intel Xeon), summing to 13 min.", "BoltzTraP2, band interpolation and Boltzmann transport (4 atoms, 8 bands, 687 irreducible k-points): 27 s on 4 vCPUs (AMD EPYC).", "BoltzTraP2, band interpolation and search for valleys (4 atoms, 8 bands, 687 irreducible k-points): 25 s on 4 vCPUs (AMD EPYC).", "Together these used 4.8 vCPU-hours."]}}